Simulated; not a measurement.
{"formula": "La4Y3ScTe8", "space_group": "R-3m", "property": "electric field gradients and quadrupole couplings", "method": {"name": "r²SCAN+rVV10", "program": "dft", "known_error": "In our tests on 74 crystals, 83 quadrupole couplings of various elements lay typically 10% from the measured ones, and within 25% four times in five, though small ones can be far off."}, "notes": ["Spin–orbit coupling is left out, which can move the gradients at and beside Te. In our tests it moved some heavy elements' by next to nothing, and Bi's in Bi₂Se₃ by over half."], "caution": "Some of these results are doubtful; see the notes after them.", "values": {"sites": null}, "structure": {"cell": {"a": 8.786, "c": 22.096}, "sites": [["La", "3a", 0, 0, 0], ["La", "9e", 0.5, 0, 0], ["Y", "9d", 0.5, 0, 0.5], ["Sc", "3b", 0, 0, 0.5], ["Te", "6c", 0, 0, 0.2442], ["Te", "18h", 0.1632, 0.8368, 0.576]], "relaxed_in": "r²SCAN+rVV10", "starting_structure": "a calculated one from the Alexandria database"}, "ground_state": {"method": "r²SCAN+rVV10", "program": "dft", "energy_above_hull_meV_per_atom": 25, "magnetic_order": "none"}, "notes_on_the_results": {"notes": ["The gradients are for atoms at rest. Vzz is the tensor's principal value of largest size, in 10²¹ V/m², and η its asymmetry. C_Q is the size of eQVzz/h, for ⁴⁵Sc, which has spin 7/2 and Q = −220 mb (Stone, IAEA, INDC(NDS)-0833, 2021). A site's number counts its element's sites in the structure's order. None is given as a value, since a gradient at Sc didn't settle.", "The gradient at Sc didn't settle, since its Vzz of about −0.18 changes by 0.05 on a coarser mesh of k-points.", "Vzz at other sites: La1 −0.37, La2 −0.74, Y +0.19, Te1 +0.26, Te2 +3.33. Vzz at Y is unsure, since it changes much with the k-points.", "At another element's site that isn't called unsure, a coarser mesh of k-points may change the gradient by up to a quarter, or by 0.04 × 10²¹ V/m² where it is small."]}, "run_times": {"this_property": ["r²SCAN+rVV10 single point with electric field gradients, 2 runs (16 atoms): 13 s (432 k-points) and 27 s (6×6×6 k-mesh) on 16 vCPUs."]}}